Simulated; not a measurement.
{"formula": "NdRh2B2C", "space_group": "I4/mmm", "property": "surface energy and work function", "of": {"face": "(1 0 1)", "termination": "half a plane of Nd, with Rh at 0.90 Å beneath it as cut"}, "method": {"name": "r²SCAN on a slab", "program": "our DFT code", "known_error": "In our r²SCAN tests, work functions were 0.2 eV too low on average and up to 0.7 (37 faces of 16 crystals), and five elements' mean surface energies within 21% of measurement; compounds' are untested."}, "notes": ["The surface stress is rough: in our test on one face of a metal, it went from 0.8 to 1.9 N/m with the mesh and the thickness.", "The cut leaves half of one plane on each side, and a face that ends in a whole plane can have very different values.", "The cut breaks 19.0 Nd–Rh (3.21 Å), 9.5 Nd–C (2.72 Å), 9.5 Nd–Nd (3.84 Å), 9.5 Rh–B (2.20 Å) and 9.5 Rh–Rh (2.72 Å) bonds per nm², besides 23.7 Nd–B (3.10 to 3.65 Å) contacts, for the two new faces together.", "The slab is bare and stoichiometric. A learned potential (PET-OMat) chose its cut and starting positions, from which r²SCAN relaxed it. A reconstruction may have been missed, and no other thickness was tried.", "The remaining notes are on the crystal's structure and ground state.", "Nd is calculated as trivalent, with its 4f electrons held in the core, so their moment and levels are left out. Its PAW file is pslibrary's, regenerated with an added f projector that was set by agreement with VASP."], "values": {"surface_energy_J_per_m2": 2.03, "work_function_eV": 2.91, "tensile_surface_stress_averaged_over_directions_N_per_m": 1.7, "outer_atoms_move_out_from_slab_middle_A": {"Nd": -0.3}}, "structure": {"cell": {"a": 3.842, "c": 10.289}, "sites": [["Nd", "2a", 0, 0, 0], ["Rh", "4d", 0, 0.5, 0.25], ["B", "4e", 0, 0, 0.3543], ["C", "2b", 0, 0, 0.5]], "relaxed_in": "r²SCAN", "starting_structure": "a calculated one from the Materials Project", "slab": {"atoms": 48, "thickness_A": 14.4, "surface_cell": {"a": 5.82, "b": 7.68, "gamma": 70.7}}}, "ground_state": {"method": "r²SCAN", "program": "our DFT code", "energy_above_hull_meV_per_atom": 0, "magnetic_order_without_4f_moments": "none"}, "notes_on_the_results": {"notes": ["Another cut of this face gives 2.21 J/m², as the mean of its two sides."]}, "run_times": {"this_property": ["The learned potential PET-OMat, first guess at the structure, which DFT may not use (6 atoms): 11 s on 4 vCPUs (AMD EPYC).", "The learned potential PET-OMat, screening and relaxations of candidate slabs, 3 runs (at most 112 atoms): from 41 s (1 face) to 4.6 min (12 faces) on 16 vCPUs, summing to 6.2 min.", "Our DFT code, r²SCAN relaxation in a fixed cell, 4 runs (cell with vacuum): from 16 s (18 atoms, 100 k-points, 5 steps) to 58 s (48 atoms, 35 k-points, 6 steps) on 16 vCPUs (AMD EPYC), summing to 2.3 min.", "Our DFT code, r²SCAN single point, 5 runs: from 20 s (18 atoms, 225 k-points, cell with vacuum) to 86 s (48 atoms, 80 k-points, cell with vacuum) on 16 vCPUs (AMD EPYC), summing to 4.1 min.", "Our DFT code, r²SCAN single point, 3 runs (6 atoms): from 51 s (2,925 k-points) to 77 s (2,700 k-points) on 4 vCPUs (AMD EPYC), summing to 3.2 min.", "Together these used 3.6 vCPU-hours.", "These runs were for 4 cuts of its faces together."]}}